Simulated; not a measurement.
{"formula": "Cs3Sr2Br5Cl2", "space_group": "I4/mmm", "property": "Bader charges", "method": {"name": "r²SCAN+rVV10, with Bader's analysis of the density", "program": "our DFT code", "known_error": "In our tests on over 100 crystals, our DFT code's and VASP's mean charges of an element differed by 0.01 e in the median, and by about 0.3 e at most, in perchlorates, where our DFT code's match a calculation with all the electrons."}, "notes": ["A Bader charge is not an oxidation state: in a salt it's usually smaller, and in an alloy it also counts how the atoms share the space.", "Our own script averages the atoms' charges, and gives any maximum of the density on a bond between two like atoms of a non-metal or metalloid to those atoms.", "The remaining notes are on the crystal's structure and ground state.", "The gap of a halide in r²SCAN+rVV10 is typically 25 to 35% too narrow, by our tests."], "values": {"mean_charges_e": {"Cs": 0.88, "Sr": 1.57, "Br": -0.82, "Cl": -0.85}, "mean_basin_volumes_Å3": {"Cs": 42.9, "Sr": 18.2, "Br": 43.8, "Cl": 42.8}}, "structure": {"cell": {"a": 5.896, "c": 28.762}, "sites": [["Cs", "2a", 0, 0, 0], ["Cs", "4e", 0, 0, 0.1827], ["Sr", "4e", 0, 0, 0.3958], ["Br", "2b", 0, 0, 0.5], ["Br", "8g", 0, 0.5, 0.0978], ["Cl", "4e", 0, 0, 0.2987]], "relaxed_in": "r²SCAN+rVV10", "starting_structure": "a calculated one from the Alexandria database"}, "ground_state": {"method": "r²SCAN+rVV10", "program": "our DFT code", "energy_above_hull_meV_per_atom": 73, "magnetic_order": "none"}, "notes_on_the_results": {"notes": ["The basins leave out 6% of the cell, where the density is under 0.001 electrons per bohr³."]}, "run_times": {"this_property": ["Our DFT code, r²SCAN+rVV10 single point with Bader charges (12 atoms, 100 k-points): 25 s on 4 vCPUs (Intel Xeon)."]}}